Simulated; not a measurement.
{"formula": "RbAgThCl6", "space_group": "P-31c", "property": "Bader charges", "method": {"name": "r²SCAN+rVV10, with Bader's analysis of the density", "program": "our DFT code", "known_error": "In our tests on over 100 crystals, our DFT code's and VASP's mean charges of an element differed by 0.01 e in the median, and by about 0.3 e at most, in perchlorates, where our DFT code's match a calculation with all the electrons."}, "notes": ["A Bader charge is not an oxidation state: in a salt it's usually smaller, and in an alloy it also counts how the atoms share the space.", "Our own script averages the atoms' charges, and gives any maximum of the density on a bond between two like atoms of a non-metal or metalloid to those atoms.", "The values leave out spin–orbit coupling.", "The remaining notes are on the crystal's structure and ground state.", "r²SCAN+rVV10 puts Cu's and Ag's filled d levels too high, so such a compound's gap is typically 1 to 2 eV too narrow, and can close.", "With spin–orbit coupling a gap in r²SCAN+rVV10 is usually too narrow, so it needn't be nearer the real one than the gap without."], "values": {"mean_charges_e": {"Rb": 0.89, "Ag": 0.63, "Th": 2.63, "Cl": -0.69}, "mean_basin_volumes_Å3": {"Rb": 28.7, "Ag": 19.4, "Th": 20.1, "Cl": 34.6}}, "structure": {"cell": {"a": 6.905, "c": 14.572}, "sites": [["Rb", "2b", 0, 0, 0], ["Ag", "2c", "1/3", "2/3", 0.25], ["Th", "2d", "2/3", "1/3", 0.25], ["Cl", "12i", 0.0057, 0.3628, 0.6417]], "relaxed_in": "r²SCAN+rVV10", "starting_structure": "a calculated one from the Alexandria database"}, "ground_state": {"method": "r²SCAN+rVV10", "program": "our DFT code", "energy_above_hull_meV_per_atom": 67, "magnetic_order": "none"}, "notes_on_the_results": {"notes": ["The basins leave out 8% of the cell, where the density is under 0.001 electrons per bohr³."]}, "run_times": {"this_property": ["Our DFT code, r²SCAN+rVV10 single point with Bader charges (18 atoms, 75 k-points): 10 s on 16 vCPUs (AMD EPYC)."]}}